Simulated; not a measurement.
{"formula": "Ga2(SeO3)3", "space_group": "P6_3/m", "property": "refractive index and optical absorption", "method": {"name": "r²SCAN by independent particles, moved to HSE06's gap, without excitons, local fields, phonons or spin–orbit coupling", "program": "dft", "known_error": "In our tests on 54 crystals with direct gaps over 1.2 eV, it missed the refractive index measured below the gap by 3% on average, while Abbe numbers were about a quarter too high, and absorption near the edge was often only half the measured."}, "notes": ["The remaining notes are on the crystal's structure and ground state.", "The gap in r²SCAN is typically 20 to 30% too narrow, by our tests."], "structure": {"cell": {"a": 8.782, "c": 7.409}, "sites": [["Ga", "4f", "1/3", "2/3", 0.0577], ["Se", "6h", 0.513, 0.0477, 0.25], ["O", "6h", 0.1598, 0.6569, 0.25], ["O", "12i", 0.141, 0.4824, 0.576]], "relaxed_in": "r²SCAN", "starting_structure": "a guess, made by putting other elements into another crystal's structure, and relaxing or resizing it with learned potentials"}, "values": {"refractive_index_at_long_wavelengths": 1.7, "electronic_permittivity": 2.88, "refractive_index_at_589_nm": 1.72, "refractive_index_at_589_nm_by_polarisation": {"across c": 1.69, "along c": 1.79}, "birefringence_at_long_wavelengths": 0.09, "birefringence_at_589_nm": 0.096, "abbe_number": 39, "onset_of_direct_absorption_at_1_per_μm_eV": 5.76, "onset_above_band_gap_eV": 0.09, "onset_of_direct_absorption_at_10_per_μm_eV": 6.2, "direct_absorption_at_589_nm_per_μm": 0, "efficiency_of_an_ideal_solar_cell_0.5_μm_thick_by_direct_absorption_percent": 0.0}, "ground_state": {"method": "r²SCAN", "program": "dft", "energy_above_hull_meV_per_atom": 0, "magnetic_order": "none"}, "notes_on_the_results": {"notes": ["Every transition is moved up by 1.02 eV, which makes the least direct gap 5.70 eV, as in HSE06. The band gap in HSE06 is 5.67 eV, and without phonons nothing is absorbed between the two.", "The transition across r²SCAN's least direct gap, at Γ, is allowed: its Kane energy 2|p|²/m is 1.12 eV, as a mean over polarisations (1.7 across c and 0.00 along c). That is summed over the 2 transitions within about 0.03 eV of the lowest.", "Some polarisation reaches 1 per μm at 5.73 eV, and at 5.90 eV all of them do, a spread of 0.17 eV. By axis, it is first reached at 5.73 eV across c and 5.90 eV along c.", "Up to 13 eV, the mean ε₂, smoothed, has peaks of 3.9 at 7.0 eV, 4.3 at 7.7 eV and 3.8 at 9.0 eV.", "The onsets share the error of HSE06's gap. In our tests on crystals other than halides to which it gave 4 to 6 eV, HSE06 missed 14 measured band gaps by 0.4 eV on average, nearly always too narrow, and 28 edges of absorption by as much, either way."]}, "run_times": {"this_property": ["HSE06 single point with band energies (28 atoms, 3×3×3 k-mesh, bands at 6 k-points): 58 s on 16 vCPUs (AMD EPYC).", "r²SCAN single point with independent-particle optics, 2 runs (28 atoms, 4×4×4 k-mesh): 41 s (1 k-point for the optics, 59 empty bands) and 31 min (99 empty bands) on 4 vCPUs (AMD EPYC).", "Together these used 2.4 vCPU-hours."]}}